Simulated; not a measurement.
{"fragment": "CHCCH", "formula": "C3H2", "face": "TaSi₂(10-12)", "about": "Part of a network of reactions for the thermal atomic layer deposition of TaSi2 on itself. The slab was cut from the crystal at rev-vdW-DF2's lattice (a = 4.800, c = 6.586 Å), and is 7.6 Å thick, with its lowest 52% of atoms held and Si outermost. In rev-vdW-DF2 it had the lowest surface energy of 24 endings of 6 low-index faces that aren't polar, each in its smallest cell, at chemical potentials midway between those of the film's equilibria with its two neighbouring solids. In rev-vdW-DF2's tests of this slab with Cl, CO and an adatom, a finer k-mesh than the energies' moved an energy of adsorption by up to 0.009 eV (0.6%), a wider cell (where the site was the same) by 0.01 eV (0.7%), and more held layers by 0.06 eV (3.8%), where the percentages are of those energies' mean size.", "method": "Plane-wave PAW DFT. rev-vdW-DF2 made the structures and vibrations, from starts that learned potentials proposed, and r²SCAN+rVV10, optB88-vdW and RPBE are single points on those structures. optB88-vdW is close kin to rev-vdW-DF2, so their agreement shows little, and RPBE has no dispersion, so it binds large fragments too weakly. A star marks what is adsorbed. Each fragment is alone in its cell on a clean face, where a film that grows is crowded and rough. Energies are electronic, with no zero-point energy unless they say so. The slab is Ta27Si60, with its lowest 45 atoms held, in a cell of 1.53 nm² by 22.5 Å, with a dipole correction. Its k-mesh is 2×2 shifted for structures and 3×3 shifted for energies, which are extrapolated from a Gaussian smearing of 0.2 eV. Each energy had a search for lower electronic states. rev-vdW-DF2's also tested for a magnet, and the other methods have spin only where it found one. Free molecules and solids were relaxed in rev-vdW-DF2 too, in cells and meshes of their own, and each method has one cutoff for them and the slab. Atoms count as bonded within 1.22 times the sum of their covalent radii plus 0.1 Å, and hollows of different stacking aren't told apart. Wavenumbers are with the slab held still, so by the reduced mass the stretch of a bond to one of its atoms is too low, by up to about half where that atom is much the lighter.", "search": "The learned potential PET-MAD relaxed 112 starts, which were made by docking it at random sites. It then tried 64 changes to the lowest. Another learned potential relaxed 144 more starts. DFT relaxed 5 of the proposed structures.", "known_errors": ["Against 9 binding energies of H, O and small molecules on Ru, Rh and Ir, derived from measurements, the mean absolute error was 0.33 eV (29% of the mean size) in rev-vdW-DF2, 0.49 (43%) in r²SCAN+rVV10, 0.33 (29%) in optB88-vdW and 0.29 (25%) in RPBE. In rev-vdW-DF2, all of them were too strong. RPBE's error is mostly that of NH₃ and two alkanes, which it binds too weakly or not at all. In rev-vdW-DF2, 7 differences between them of over 0.2 eV (0.61 on average) were 25% off, and 100% had the right sign. So rev-vdW-DF2 missed our pass mark (0.2 eV and 25%, with differences under 50% off and 85% right in sign). Trends between faces are barely tested. No measured case had a halogen, a precursor or a large ligand, or was on Mo or a compound.", "A random 75 early fragments were searched again, about three times as hard and from another seed. In rev-vdW-DF2 that found a state over 0.1 eV lower (3% of a mean formation energy) in 6 of them, by at most 0.8 eV. The larger ones among them had had about 50 to 65 starts on PET-MAD, where later ones have 112."], "first_starts_that_became_something_else_on_PET-MAD": {"CHCC* + H*": 1, "cyclo[CCHCH]*": 1}, "formation_energy_eV": {"reaction": "3 CH4(g) → CHCCH* + 5 H2(g)", "rev-vdW-DF2": 3.07, "r²SCAN+rVV10": 3.49, "optB88-vdW": 3.05, "RPBE": 4.13, "range": "1.08 eV, 31% of their mean size (0.44 eV without RPBE)", "signs": "agree"}, "in_rev-vdW-DF2": {"bonded": "C to 1 Si and 1 Ta (×2); C to 2 Ta", "bonds_to_the_slab_Å": {"C1–Si(s)": [1.88], "C1–Ta(s)": [2.38], "C3–Ta(s)": [2.2, 2.37], "C4–Si(s)": [1.88], "C4–Ta(s)": [2.43]}, "own_bonds_Å": {"C1–H2": 1.1, "C1–C3": 1.41, "C3–C4": 1.39, "C4–H5": 1.1}, "bader_charge_e": -2.12, "bader_charges_e": {"C1": -0.88, "H2": 0.06, "C3": -0.51, "C4": -0.84, "H5": 0.05}, "work_function_eV": {"clean": 4.94, "with_it": 4.72}, "d_band_centre_of_the_bonded_atoms_when_clean_eV": 0.59, "largest_move_of_a_slab_atom_Å": 1.07, "wavenumbers_cm-1": "246 310 358 368 415 559 651 745 779 992 1077 1148 1444 2956 3015", "poses_and_their_eV_above_it_on_the_structures_mesh": [["C to 1 Si and 1 Ta (×2); C to 2 Ta", 0.0], ["C to 1 Si and 1 Ta (×2); C to 2 Ta", 0.17], ["C to 1 Si and 1 Ta (×3)", 0.25], ["C to 1 Si and 1 Ta (×2); C to 2 Ta", 0.31]], "structure_Å": "C1 0.00 0.00 0.71; H2 0.37 -0.27 1.70; C3 -1.19 -0.60 0.24; C4 -2.37 -1.14 0.74; H5 -2.82 -0.75 1.67; Ta(s) 0.25 -1.32 -1.26; Si(s) 0.96 1.22 -0.36; Ta(s) -2.79 -0.19 -1.46; Si(s) -3.21 -2.62 -0.06"}, "notes_on_the_results": {"doubts": ["It moves an atom of the slab by 1.07 Å, so it doesn't simply lie on the face as that was cut."]}, "run_times": ["a search for a fragment's poses with the learned potential PET-MAD (92 atoms): 487 s on 16 vCPUs (AMD EPYC).", "relaxations with a learned potential, and not DFT (92 atoms): 19 s on one shared H100.", "rev-vdW-DF2 relaxation of a slab, 6 runs (87 to 92 atoms): 36 to 473 s each on 16 vCPUs (AMD EPYC, Intel Xeon).", "rev-vdW-DF2 single point on a slab, with a search for lower electronic states, 3 runs (87 to 92 atoms): 24 to 520 s each on 16 vCPUs (AMD EPYC, Intel Xeon).", "r²SCAN+rVV10 single point on a slab, with a search for lower electronic states, 2 runs (87 to 92 atoms): 109 to 328 s each on 16 vCPUs (AMD EPYC, Intel Xeon).", "optB88-vdW single point on a slab, with a search for lower electronic states, 2 runs (87 to 92 atoms): 45 to 95 s each on 16 vCPUs (AMD EPYC).", "RPBE single point on a slab, with a search for lower electronic states, 2 runs (87 to 92 atoms): 39 to 46 s each on 16 vCPUs (AMD EPYC).", "rev-vdW-DF2 force constants of an adsorbate by finite differences in the DFT code (92 atoms): 963 s on 16 vCPUs (Intel Xeon)."]}